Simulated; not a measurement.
{"formula": "Sc3CoSn3", "space_group": "C2/m", "property": "magnetic ground state among collinear orders", "method": {"name": "r²SCAN", "program": "dft", "known_error": "On metals of V to Ni other than oxides and halides in our tests, it told rightly whether a magnet has a net moment or is an antiferromagnet in 82 of 96, made strong magnets' net moments 14% too large on average, and gave moments to 13 of 22 that have no magnetic order. Its competing phases and elements may have used any of our builds. Put on one zero, their energies agreed within 0.13 meV per atom in nine of ten, but about one magnetic run in fifty ended in another state."}, "notes": ["The moments are spins alone, and a site's is that within a sphere whose radius is about 0.4 of its atom's shortest bond.", "A label such as Sc2 counts that element's sites, in the structure's order.", "The values with spin–orbit coupling rest on a further run, with no atom moved and the spins started along c. All the others leave it out.", "r²SCAN puts the magnetic metals Cr, Fe and Co too low in energy beside many of their compounds, so one that has been made can seem unstable, most of all where that element is among its competing phases.", "Plain r²SCAN's moments in the antiferromagnetic metals that we tested were about right where the measured ones are large, but 1 to 2 μB too high where those are about 2 μB or less. Plain r²SCAN also gives moments, small or large, to many metals that have no magnetic order."], "caution": "Some of these results are doubtful; see the notes after them.", "values": {"magnetic_order": "antiferromagnetic", "kind_of_order_is_decided_in_this_method": true, "net_moment_μB_per_formula_unit": 0.0, "site_moments_μB": {"Sc2": [0.06, -0.06], "Co": [1.2, -1.2]}, "with_spin_orbit": {"sizes_of_spin_moments_μB": {"Co": 1.19}}, "without_it_on_the_same_k_points": {"sizes_of_spin_moments_μB": {"Co": 1.2}}, "list_of_orders": [{"order": "the ground state's order (spins opposed in half of the Co–Co pairs at 3.97 Å, all at 5.53 Å and all at 10.33 Å)", "energy_meV_per_magnetic_atom": -16.5}, {"order": "spins opposed in all of the Co–Co pairs at 3.97 Å, none at 5.53 Å and none at 10.33 Å", "energy_meV_per_magnetic_atom": -15.3}, {"order": "spins opposed in half of the Co–Co pairs at 3.97 Å, none at 5.53 Å and all at 10.33 Å", "energy_meV_per_magnetic_atom": -14.8}, {"order": "spins opposed in half of the Co–Co pairs at 3.97 Å, none at 5.53 Å and none at 10.33 Å", "energy_meV_per_magnetic_atom": -14.6}, {"order": "parallel spins (0.9 μB on Co)", "energy_meV_per_magnetic_atom": 0}]}, "structure": {"cell": {"a": 10.57, "b": 4.194, "c": 14.272, "beta": 108.55}, "sites": [["Sc", "4i", 0.0261, 0, 0.3829], ["Sc", "4i", 0.0969, 0, 0.9227], ["Sc", "4i", 0.2283, 0, 0.2413], ["Co", "4i", 0.2698, 0, 0.6194], ["Sn", "4i", 0.3502, 0, 0.4588], ["Sn", "4i", 0.3683, 0, 0.9218], ["Sn", "4i", 0.4906, 0, 0.7656]], "relaxed_in": "r²SCAN", "starting_structure": "a guess, made by putting other elements into a known structure and scaling its cell"}, "ground_state": {"method": "r²SCAN", "program": "dft", "energy_above_hull_meV_per_atom": 67}, "notes_on_the_results": {"notes": ["By their coarse meshes of k-points, the list's energies can be several meV off.", "Spins are opposed in half of the Co–Co pairs at 3.91 Å and in all at 4.19 Å. The spins form (1 1 −1) layers 1.2 to 2.7 Å apart, two up and two down.", "This is the lowest state found from 13 collinear starts. The list's distances and energies, per Co, are from rougher runs with fewer k-points, on the structure relaxed from parallel spins. With the two compared states relaxed and with the full k-points, this state lies 23 meV per Co below parallel spins. The list leaves out further states, from −11.1 up."]}}